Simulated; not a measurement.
{"property": "binding of a point defect to a dislocation", "host": "AlN", "host_structure": "wurtzite", "dislocation": "threading screw (c-type) dislocation", "burgers_vector": "[0001], 4.98 Å long", "line": "[0001]", "form": "a bonding from a further search", "defect": "Zn in place of Al", "series": ["Substitutes for Al, and its vacancy, at the threading screw (c-type) dislocation in AlN, by defect", "Zn in place of Al at the dislocations of AlN, by dislocation"], "definition": "The defect's energy in the perfect crystal less that at its best place found at the core, each over the same cell without it, so that a positive value means attraction. The defect is defined by the atoms added and removed, and may take any shape. The main value has the Fermi level at the middle of each method's own gap, and on each side the charge that HSE06 makes stable there, among those found. The cores' own bands keep their filling.", "cell": "A periodic cell of 672 atoms, 10.0 Å long along the line, has two straight dislocations of opposite sign. Each lies 19 Å from the nearest other, and the cell was strained to cancel its mean stress, except along the line. One dislocation takes the defect.", "method": "Plane-wave PAW DFT in our DFT code, at 0 K, with no vibrations or spin–orbit coupling. Every run has a cutoff of 330 eV (the middle of its fade, and below the program's default for many elements) and Gaussian smearing of 0.01 eV. r²SCAN relaxed the structures, at its own lattice. The values in HSE06 and a dielectric-dependent r²SCAN hybrid (23.6% exact exchange, which is 1/ε∞ in r²SCAN) are single points on those. Each supercell's energy follows our DFT code's search for lower electronic states, magnetic ones included. The reference is a perfect supercell of 672 atoms with the same length along the line. Forces are under 0.02 eV/Å, at the k-point (¼, ¼, ¼). Charged cells have Kumagai and Oba's correction, with r²SCAN's static permittivity (a mean of 8.2), and the two cells are aligned by the potential at the atoms farthest from the cores. A charge counts only where our own test finds its carriers bound to the defect, and not spread through the cell or along a core. A carrier that only a hybrid's own relaxation would trap is missed.", "search": "At the core the learned potential PET-MAD made 62 relaxations, from unlike sites and from random leaps. At each charge of the main search another learned potential relaxed 42 starts. DFT relaxed 31 structures: the lowest of those and some sites picked for their strain or bonding, and at other charges its own lowest and some with a bond opened. The perfect crystal was searched likewise, with 7 in DFT.", "known_errors": "This kind of calculation missed its small check against measurements. In Si, r²SCAN binds neutral O 44% and neutral B 90% more strongly than measured, and neutral Au 53% more weakly, though measurements average over sites. A weaker check of sites, mostly against images of nitride alloys, passed with 9 of 10: in eight cases in GaN, AlN and diamond (four from one experiment) r²SCAN puts the solute on the observed side of the core, as its size alone would, and in GaN it picks the dislocation that gathers more Al, but not the one that gathers more Mg. Binding energies in other hosts, and the charge levels, are unchecked. In 15 repeats, a cell with 1.8 times the atoms changed r²SCAN's binding by 0.025 eV (3%) on average, and by up to 0.08 eV (20%) for a charged dopant in GaAs. In 5, a longer line changed it by 0.016 eV (1%) on average. In 29 random cases, two searches from different seeds, one twice as wide and neither with exchanges of atoms, gave main values within 0.05 eV in 25. For a vacancy and an interstitial in SiC they differed by 0.6 and 0.7 eV (19 and 66%). In 6 cases the energy at some charge differed by over 0.1 eV, so the other charges and the levels are less sure. On 67 bindings in 14 semiconductors, r²SCAN in VASP differed by 0.024 eV (2%) on average, and at most by 0.18 eV (43%), for Cu in InP. That leaves out five in which VASP ended in another spin state, and those in which it gave no value. In 58 tests of r²SCAN, PBEsol and RPBE on small cells, these settings gave forces within 0.5% of those at 600 eV with the default cores.", "charge": {"at_the_core": -1, "in_the_perfect_crystal": -1}, "binding_energy_eV": {"r²SCAN": 1.36, "HSE06": 1.4, "dielectric-dependent r²SCAN hybrid": 1.47}, "agreement": "All find attraction. They span 0.11 eV, or 8% of their mean size.", "by_charge": {"+3": {"r²SCAN at the core": "3 N at 1.95–2.13 Å, 0.0 μB, but not stable while the clean core is neutral, so the core itself may hold these carriers", "r²SCAN in the perfect crystal": "leaves holes in a band"}, "+2": {"r²SCAN at the core": "4 N at 1.90–2.22 Å, 1.0 μB", "r²SCAN in the perfect crystal": "not calculated"}, "+1": {"r²SCAN at the core": "4 N at 1.91–2.27 Å, 0.0 μB", "r²SCAN in the perfect crystal": "4 N at 1.95–2.09 Å, 1.9 μB, and metastable, as freeing carriers to a band gains 0.12 eV"}, "0": {"r²SCAN at the core": "3 N at 1.97–1.99 Å, 1.0 μB", "r²SCAN in the perfect crystal": "4 N at 1.98–2.12 Å, 1.0 μB", "binding_eV": {"r²SCAN": 2.38}}, "−1": {"r²SCAN at the core": "3 N at 2.02–2.07 Å, 0.0 μB", "r²SCAN in the perfect crystal": "4 N at 2.02 Å, 0.0 μB", "binding_eV": {"r²SCAN": 1.36, "HSE06": 1.4}}}, "charge_levels": {"about": "Transitions between the charges that count, in eV above the perfect crystal's valence edge, so with no shallow, hydrogen-like ones. HSE06 has only the charges that r²SCAN makes stable, or nearly so, in or near its gap, at the core or in the crystal. The core's are given only within the window in which the clean core stays neutral, as judged by the clean array's bands and by opening or forming a bond to trap two carriers, with like trials of one. Here it's narrowed by a deeper trap, which separate runs found by relaxing a guest's charged form without the guest.", "r²SCAN": {"crystal's_gap": 4.91, "in_the_perfect_crystal": {"0/−1": 0.56}, "window": [1.14, 3.24], "at_the_core": {"+2/+1": 1.22, "+1/−1": 1.7}, "binding_eV_with_the_Fermi_level_at_the_window's_ends": [2.56, 1.36]}, "HSE06": {"crystal's_gap": 5.59, "in_the_perfect_crystal": {"+1/0": 0.0, "0/−1": 0.88}, "window": [1.78, 3.77], "at_the_core": {"+2/+1": 1.82, "+1/−1": 2.24}, "binding_eV_with_the_Fermi_level_at_the_window's_ends": [2.35, 1.4]}}, "by_place": {"about": "r²SCAN's binding at each unlike place that it relaxed, with the charge −1 there and in the perfect crystal.", "columns": ["x from the core's middle (Å)", "y", "the clean site's volume (% over the crystal's)", "nearest atoms", "binding (eV)"], "rows": [[1.4, -1.8, 18.8, "3 N at 2.02–2.07 Å", 1.36], [0.5, -0.6, 11.7, "3 N at 1.89–1.90 Å", 1.15], [1.6, 1.9, 1.6, "4 N at 1.95–2.17 Å", 0.87], [-2.0, 2.1, -10.1, "4 N at 1.95–2.04 Å", 0.01], [9.3, 9.9, 0.1, "4 N at 2.02–2.03 Å", -0.01, "between the dislocations"], [0.2, -1.0, 11.7, "3 N + 2 Al at 2.00–2.49 Å", -0.18]]}, "structures_in_r²SCAN": {"about": "Of the main states. Atoms are given in Å from the guest, with z along the line, and at the core y normal to {1-100}. The crystal's nearest neighbours are 1.89 Å apart. A Löwdin charge depends on its basis, and suits only a comparison of the two places.", "clean_core": {"period_ang": 9.96, "in_9.96_ang_of_line": {"rings_of_3_4_5_or_7_atoms": {"4": 4}, "atoms_without_their_four_usual_neighbours": {"Al bonded to 3 N": 4, "N bonded to 3 Al": 4}}, "shortest_and_longest_bonds_ang": {"Al–N": [1.75, 2.12]}, "least_and_greatest_bond_angle_deg": [82, 162]}, "at_the_core": {"ang_from_the_core's_middle": 2.3, "clean_site's_Voronoi_volume_percent_over_the_crystal's": 18.8, "clean_site's_neighbours": {"N": 3}, "electron's_potential_energy_at_the_clean_site_over_the_far_atoms'_eV": -1.42, "nearest_atoms": "3 N at 2.02–2.07 Å", "ang_off_its_site": 0.11, "host_atoms_that_moved_over_0.3_bonds": 0, "Lowdin_charge_e": 1.49, "moment_added_to_the_cell_muB": 0.0, "charge_correction_eV": 0.06, "atoms": ["Zn 0.00 0.00 0.00", "N 1.72 1.04 -0.17", "N 0.16 -1.82 -0.91", "N 0.27 0.09 2.05", "Al 1.57 0.86 -2.07", "N -1.69 0.90 -2.01", "Al 0.16 -1.78 2.20", "N -2.90 -0.05 0.57", "Al -1.45 -2.68 -0.63", "Al 1.66 -2.69 -0.16", "Al 3.21 0.02 0.30", "Al -0.92 1.12 2.88", "N -1.35 -2.68 1.27", "N 0.30 -0.15 -3.28", "Al -3.04 -0.02 -1.28", "Al 0.16 -1.87 -2.77", "Al 1.79 2.72 0.91"]}, "in_the_perfect_crystal": {"nearest_atoms": "4 N at 2.02 Å", "ang_off_its_site": 0.01, "host_atoms_that_moved_over_0.3_bonds": 0, "Lowdin_charge_e": 1.51, "moment_added_to_the_cell_muB": 0.0, "charge_correction_eV": 0.07, "atoms": ["Zn 0.00 0.00 0.00", "N 1.65 -0.96 -0.65", "N 0.00 1.91 -0.65", "N -1.66 -0.96 -0.65", "N 0.00 0.00 2.02", "Al 1.55 -0.89 2.48", "Al -1.55 -0.89 2.48", "Al 0.00 1.79 2.48", "Al 0.00 1.79 -2.50", "Al -1.55 -0.90 -2.50", "Al 1.55 -0.90 -2.50", "Al 1.56 -2.68 -0.02", "Al 3.10 -0.01 -0.02", "Al 1.54 2.69 -0.02", "Al -3.10 -0.01 -0.02", "Al -1.56 -2.68 -0.02", "Al -1.54 2.69 -0.02", "N 0.00 0.00 -3.11"]}}, "run_times": ["r²SCAN relaxation of the host alone in the dipole's cell, with a search for lower electronic states, in our DFT code (672 atoms): 553 s on 16 vCPUs (AMD EPYC).", "a search of a defect's sites and shapes, with the learned potential PET-MAD, 2 runs (672 atoms): 283 to 390 s each on 16 vCPUs (AMD EPYC).", "r²SCAN relaxation of the defect in the dipole's cell, with a search for lower electronic states, in our DFT code, 31 runs (672 atoms): 23 to 171 s each on one H100.", "relaxations with a learned potential, and not DFT, 9 runs (672 atoms): 4 to 35 s each on one shared H100.", "r²SCAN relaxation of the host after the guest has left, in the dipole's cell, with a search for lower electronic states, in our DFT code, 7 runs (672 atoms): 24 to 51 s each on one H100.", "HSE06 single point of the defect in the dipole's cell, with a search for lower electronic states, in our DFT code, 4 runs (672 atoms): 40 to 52 s each on one H100.", "HSE06 single point of the host alone in the dipole's cell, with a search for lower electronic states, in our DFT code (672 atoms): 37 s on one H200.", "r²SCAN relaxation of carriers that the clean core traps, in the dipole's cell, with a search for lower electronic states, in our DFT code, 11 runs (672 atoms): 645 to 8,561 s each on 16 vCPUs (AMD EPYC, Intel Xeon).", "r²SCAN relaxation of the host after the guest has left, in the dipole's cell, with a search for lower electronic states, in our DFT code, 3 runs (672 atoms): 529 to 1,340 s each on 16 vCPUs (AMD EPYC, Intel Xeon).", "HSE06 single point of carriers that the clean core traps, in the dipole's cell, with a search for lower electronic states, in our DFT code, 4 runs (672 atoms): 1,423 to 1,816 s each on 32 vCPUs (AMD EPYC 9755, Intel Xeon).", "dielectric-dependent r²SCAN hybrid single point of the defect in the dipole's cell, with a search for lower electronic states, in our DFT code (672 atoms): 53 s on one H100.", "dielectric-dependent r²SCAN hybrid single point of the host alone in the dipole's cell, with a search for lower electronic states, in our DFT code (672 atoms): 53 s on one H200.", "r²SCAN relaxation of the host alone in the perfect supercell, with a search for lower electronic states, in our DFT code (672 atoms): 371 s on 16 vCPUs (AMD EPYC).", "r²SCAN relaxation of the defect in the perfect supercell, with a search for lower electronic states, in our DFT code, 7 runs (672 atoms): 23 to 165 s each on one H100.", "HSE06 single point of the defect in the perfect supercell, with a search for lower electronic states, in our DFT code, 3 runs (672 atoms): 41 to 71 s each on one H100.", "HSE06 single point of the host alone in the perfect supercell, with a search for lower electronic states, in our DFT code (672 atoms): 45 s on one H200.", "dielectric-dependent r²SCAN hybrid single point of the defect in the perfect supercell, with a search for lower electronic states, in our DFT code (672 atoms): 61 s on one H100.", "dielectric-dependent r²SCAN hybrid single point of the host alone in the perfect supercell, with a search for lower electronic states, in our DFT code (672 atoms): 54 s on one H200."]}